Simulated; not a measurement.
{"formula": "Cs3EuF6", "space_group": "R-3m", "property": "refractive index and optical absorption", "method": {"name": "r²SCAN by independent particles, moved to HSE06's gap, without excitons, local fields, phonons or spin–orbit coupling", "program": "dft", "known_error": "We have no test on magnets, and in our tests on 54 other crystals with direct gaps over 1.2 eV, it missed the refractive index measured below the gap by 3% on average."}, "notes": ["Spin–orbit coupling, which is left out, splits a partly filled f shell, and may change the gap and this spectrum markedly.", "The onsets share the error of HSE06's gap. We have no test on trivalent europium, whose empty 4f level may set the gap, and in our tests on three chalcogenides of divalent europium, whose gaps start from 4f levels, HSE06 was 1 to 1.5 eV narrower than the measured gap.", "Coordinates of k are in the reciprocal axes of the conventional cell.", "The remaining notes are on the crystal's structure and ground state.", "r²SCAN puts Eu's filled 4f levels too high, which narrows the gap of a compound of divalent Eu or closes it, and its volume can be 5% too small. It also binds trivalent Eu too weakly, by about 0.6 eV for each Eu atom beyond its usual error, in our test against measurement.", "Beside the open 4f shell of trivalent Ce, Eu or Yb, the gap in r²SCAN usually opens at the 4f levels, and was 4 to 8 times too narrow in our tests on five oxides.", "r²SCAN can choose the wrong magnetic order, or give one to a crystal that really has none."], "caution": "Some of these results are doubtful; see the notes after them.", "structure": {"cell": {"a": 6.747, "c": 19.846}, "sites": [["Cs", "3a", 0, 0, 0], ["Cs", "6c", 0, 0, 0.2187], ["Eu", "3b", 0, 0, 0.5], ["F", "18h", 0.1608, 0.8392, 0.5603]], "relaxed_in": "r²SCAN", "starting_structure": "a guess, made by putting other elements into another crystal's structure, and relaxing or resizing it with learned potentials"}, "values": {"refractive_index_at_long_wavelengths": 1.4, "electronic_permittivity": 1.95, "refractive_index_at_589_nm": 1.4, "birefringence_at_long_wavelengths": 0.004, "birefringence_at_589_nm": 0.004, "abbe_number": 110, "onset_of_direct_absorption_at_1_per_μm_eV": 5.22, "onset_above_band_gap_eV": 0.02, "onset_of_direct_absorption_at_10_per_μm_eV": 7.31, "direct_absorption_at_589_nm_per_μm": 0, "efficiency_of_an_ideal_solar_cell_0.5_μm_thick_by_direct_absorption_percent": 0.0}, "ground_state": {"method": "r²SCAN", "program": "dft", "energy_above_hull_meV_per_atom": 20, "magnetic_order": "ferromagnetic", "kind_of_order_is_decided_in_this_method": false}, "notes_on_the_results": {"notes": ["Every transition is moved up by 4.21 eV, which makes the least direct gap 5.22 eV, as in HSE06. That is also its band gap, to within 0.02 eV.", "The transition across r²SCAN's least direct gap, at the zone-boundary point k = (0, 0, 1.5), is forbidden or nearly so: its Kane energy 2|p|²/m is under 0.01 eV. No transition at that point up to 3.0 eV higher has a mean Kane energy of 1 eV.", "Up to 12 eV, the mean ε₂, smoothed by 0.1 eV, has peaks of 0.17 at 7.3 eV and 0.31 at 8.5 eV.", "The shift exceeds the gap that it corrects, so the strength of the absorption near the edge is uncertain. Where that absorption is strong, the index is uncertain too, even at long wavelengths. In a magnet one shift for all transitions is crude, and those within an ion's own shell, which colour many such crystals, are missing. r²SCAN misplaces the f levels of Eu, so the transitions from or to them are unreliable.", "The remaining notes are on the crystal's structure and ground state.", "The crystal's relaxation moved far from the starting structure.", "The crystal's relaxation began in space group Fm-3m with 10 atoms in the primitive cell, and didn't keep that symmetry.", "The crystal lies 20 meV per atom above another structure of this formula, one built by analogy in space group P2_1/c.", "Its Eu has a moment of about 6 μB, which marks it as trivalent, or nearly so. The real trivalent ion has no moment in its ground state, since its orbital moment, which is left out here, cancels its spin. r²SCAN also puts its one empty majority-spin 4f level at or just above the Fermi level, which closes any real gap or makes it far too narrow.", "The magnetic order is undecided, since the lowest states are too close to rank with confidence."]}, "run_times": {"this_property": ["HSE06 single point with band energies (10 atoms, 3×3×3 k-mesh, bands at 5 k-points, spin-polarised): 28 s on 16 vCPUs (Intel Xeon).", "r²SCAN single point with independent-particle optics (10 atoms, 200 k-points, 106 bands, k·p interpolation between the k-points, spin-polarised): 73 s on 4 vCPUs (Intel Xeon).", "r²SCAN single point with independent-particle optics (10 atoms, 200 k-points, 1 k-point for the optics, 28 empty bands, spin-polarised): 55 s on 4 vCPUs (Intel Xeon).", "Together these used 16 vCPU-minutes."]}}